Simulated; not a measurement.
{"formula": "As4Te3", "space_group": "R-3m", "property": "plasma frequency and Fermi velocity", "method": {"name": "r²SCAN+rVV10", "program": "The DFT code and BoltzTraP2 26.3.1", "known_error": "In our tests on 28 metals, its plasma frequencies missed the measured ones by 13% in the median and were mostly too high, most of all in the magnets Fe and FeSn, at 1.7 and 2.6 times the measured."}, "notes": ["BoltzTraP2 interpolated the bands from 14730 irreducible k-points. The sums over the Fermi surface are at 300 K, without spin–orbit coupling. The plasma frequency is Drude's, unscreened. All electrons are taken to have one mean free path λ, which isn't calculated. Correlations that make electrons heavier are left out."], "caution": "The crystal's structure or ground state is in some doubt; see the notes after the results.", "values": {"plasma_frequency_eV": 1.59, "rms_fermi_velocity_1e5_m_per_s": 7.04, "resistivity_times_mean_free_path_1e-16_ohm_m2": 144, "lowest_plasma_frequency_eV": 0.98, "highest_plasma_frequency_eV": 1.82, "resistivity_times_mean_free_path_along_best_axis_1e-16_ohm_m2": 112, "resistivity_times_mean_free_path_along_worst_axis_1e-16_ohm_m2": 337}, "structure": {"cell": {"a": 3.988, "c": 39.202}, "sites": [["As", "6c", 0, 0, 0.151], ["As", "6c", 0, 0, 0.2855], ["Te", "3a", 0, 0, 0], ["Te", "6c", 0, 0, 0.4223]], "relaxed_in": "r²SCAN+rVV10", "starting_structure": "a calculated one from the Alexandria database"}, "ground_state": {"method": "r²SCAN+rVV10", "program": "dft", "energy_above_hull_meV_per_atom": 51, "magnetic_order": "none"}, "notes_on_the_results": {"notes": ["The plasma frequency is 1.82 eV in the ab plane and 0.98 along c, with a root mean square of 1.59. On their own k-mesh, these sums have 0.050 states per eV and atom at the Fermi level.", "The resistivity times λ is 112 × 10⁻¹⁶ Ω m² in the ab plane and 337 along c, with a harmonic mean of 144.", "The remaining notes are on the crystal's structure and ground state.", "Another structure of this formula, one built by analogy with a form of Sb₄Te₃, in space group R-3m too but with its atoms arranged differently, lies 8 meV per atom below the crystal."]}, "run_times": {"this_property": ["r²SCAN+rVV10 single point with band energies (7 atoms, 256 k-points, bands at 49 k-points): 16 s on 4 vCPUs (Intel Xeon).", "r²SCAN+rVV10 single point with band energies, 19 runs (7 atoms, 256 k-points): from 8 s (bands at 320 k-points) to 74 s (bands at 2,455 k-points) on 16 vCPUs, summing to 10 min.", "BoltzTraP2, band interpolation and Boltzmann transport, 5 runs (7 atoms, 3 bands): from 4 s (49 irreducible k-points) to 46 s (2,475 irreducible k-points) on 4 vCPUs (AMD EPYC), summing to 70 s.", "BoltzTraP2, band interpolation and Boltzmann transport, 2 runs (7 atoms, 3 bands): 3.0 min (6,860 irreducible k-points) and 13 min (14,730 irreducible k-points) on 32 vCPUs.", "Together these used 12 vCPU-hours."]}}